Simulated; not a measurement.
{"formula": "K2NaNpBr6", "space_group": "P2_1/c", "property": "relaxed structure and formation energy", "method": {"name": "r²SCAN+U (U = 1 eV on Np)", "program": "dft", "known_error": "On 18 oxides and halides of Np and Pu in our tests, each left out of the fit of its elements' energies, it missed measured formation enthalpies by 0.04 eV per atom on average, but, partly against estimated enthalpies, it put some halides 0.05 to 0.27 too low."}, "notes": ["A learned potential took the relaxation's first steps, and DFT finished it. No distortion of lower symmetry was looked for, except any that an order of spins or orbitals brings, so the crystal may be unstable against one.", "The values with spin–orbit coupling rest on a further run, with no atom moved and the spins started along c. All the others leave it out.", "The hull is built from a list of measured and predicted phases of these elements, in the same method. Most of those were relaxed by a learned potential and then loosely by DFT, which in a few left the potential's cell as it was.", "The energies of the metals with a U, and of O₂, F₂ and Cl₂, each have a shift that is fitted to measured formation enthalpies.", "In our tests on halides, partly against estimated enthalpies, the method favoured trivalent Np too much, by up to 0.25 eV per atom, which bears on the energy above the hull.", "A label such as Br1 counts that element's sites, in the structure's order.", "The formation energy is relative to bcc K, bcc Na, Np's fitted energy and solid Br₂.", "Our list of phases has no other structure of this formula, so none was compared.", "The moments on neptunium are the spins alone, without the orbital moment, which opposes the spin and is usually as large or larger. The real moments on neptunium, and their order, may be quite different, or they may vanish.", "Neptunium has no stable isotope, so this crystal is radioactive.", "The formation energy isn't corrected for spin–orbit coupling.", "In our tests on NpO₂ and PuO₂, the gap in r²SCAN+U was 0.9 to 1.4 eV too narrow (against the measured gaps in McCleskey et al., J. Appl. Phys. 113, 013515, 2013).", "With spin–orbit coupling a gap in r²SCAN+U is usually too narrow, so it needn't be nearer the real one than the gap without.", "r²SCAN+U can choose the wrong magnetic order, or give one to a crystal that really has none."], "caution": "Some of these results are doubtful; see the notes after them.", "values": {"formation_energy_eV_per_atom": -1.959, "energy_above_hull_meV_per_atom": 21, "band_gap_eV": 2.84, "gap_is_direct": true, "least_direct_gap_eV": 2.84, "density_g_per_cm3": 3.95, "volume_Å3_per_atom": 34.37, "magnetic_order": "ferromagnetic", "kind_of_order_is_decided_in_this_method": false, "net_moment_μB_per_formula_unit": 4.0, "band_gap_with_spin_orbit_eV": 2.68, "dimensions_of_bonding": 3, "is_polar": false, "nearest_neighbours_Å": {"Np–Br": 2.9, "Na–Br": 2.95, "K–Br": 3.3}, "neighbours": {"K": "8 Br at 3.30 to 3.92 Å [1 more Br at 4.57 Å]", "Na": "6 Br (2 at 2.95, 2 at 2.97 and 2 at 2.98 Å) [NaBr₆ octahedron]", "Np": "6 Br (2 at 2.90 and 4 at 2.91 Å) [NpBr₆ octahedron]", "Br1": "1 Np at 2.91 Å, 1 Na at 2.98 Å and 3 K (1 at 3.32, 1 at 3.48 and 1 at 3.88 Å)", "Br2": "1 Np at 2.91 Å, 1 Na at 2.97 Å and 3 K (1 at 3.34, 1 at 3.53 and 1 at 3.92 Å)", "Br3": "1 Np at 2.90 Å, 1 Na at 2.95 Å and 2 K at 3.30 Å"}, "lowest_mixture_of_other_formulas": [{"formula": "K2NpBr5", "space_group": "Pnma", "share_of_atoms": 0.8, "formation_energy_eV_per_atom": -2.023, "structure_is_by_analogy": true}, {"formula": "NaBr", "space_group": "Fm-3m", "share_of_atoms": 0.2, "formation_energy_eV_per_atom": -1.807, "structure_is_from": "the Materials Project"}], "energy_above_that_mixture_meV_per_atom": 21}, "structure": {"cell": {"a": 7.598, "b": 8.188, "c": 13.31, "beta": 123.88}, "sites": [["K", "4e", 0.2165, 0.0841, 0.7484], ["Na", "2a", 0, 0, 0], ["Np", "2d", 0.5, 0, 0.5], ["Br", "4e", 0.1316, 0.1917, 0.4403], ["Br", "4e", 0.2594, 0.6983, 0.4423], ["Br", "4e", 0.3694, 0.0383, 0.2508]], "relaxed_in": "r²SCAN+U (U = 1 eV on Np)", "before_relaxation": {"source": "a calculated one from the Alexandria database", "space_group": "P2_1/c", "cell": {"a": 7.727, "b": 8.227, "c": 13.53, "beta": 124.33}, "sites": [["K", "4e", 0.2217, 0.078, 0.7495], ["Na", "2a", 0, 0, 0], ["Np", "2d", 0.5, 0, 0.5], ["Br", "4e", 0.14, 0.1929, 0.4413], ["Br", "4e", 0.2591, 0.7031, 0.4437], ["Br", "4e", 0.3679, 0.0382, 0.254]]}}, "notes_on_the_results": {"notes": ["Through its 6 Br, Na shares corners with 6 Np. Through its 6 Br, Np shares corners with 6 Na. That count leaves out K.", "The magnetic order is undecided, since the lowest states are too close to rank with confidence. The spins lie 7.6 Å or more apart and hardly couple, so they would be paramagnetic at all but the lowest temperatures.", "Occupations of the f shells' natural orbitals, out of 1 for each spin, with U = 1 eV on Np: Np, majority 1.00 × 4, 0.04 × 2, 0.01 and minority 0.04, 0.03 × 2, 0.01 × 3, 0.00. These 5f orbitals are found without spin–orbit coupling, which would mix them, so the real states are combinations of them.", "The electrons with a U may settle in several states, and this is the lowest that a search found in this cell.", "The band gap is direct, at Γ. Both edges of the gap belong to the majority spin. The conduction bands are as low at the zone-boundary point k = (0.5, 0, 0), to within 0.01 eV. Here k is in the reciprocal axes of the conventional cell."]}, "run_times": {"relaxation_and_ground_state": ["The learned potential PET-OMat, first guess at the structure, which DFT may not use (20 atoms): 11 s on 4 vCPUs (AMD EPYC).", "r²SCAN+U single point, 13 runs (spin-polarised): from 13 s (20 atoms, 18 k-points, light settings) to 7.5 min (40 atoms, 36 k-points) on 16 vCPUs, summing to 17 min.", "r²SCAN+U single point, 3 runs (20 atoms, spin-polarised, light settings): from 30 s (8 k-points) to 66 s (16 k-points) on 4 vCPUs (Intel Xeon), summing to 2.3 min.", "r²SCAN+U search for the lowest filling of the orbitals, 2 runs (20 atoms, 4 k-points, spin-polarised, light settings): 34 to 89 s each on 4 vCPUs (Intel Xeon).", "r²SCAN+U relaxation (20 atoms, 18 k-points, spin-polarised, 6 steps): 91 s on 16 vCPUs (AMD EPYC).", "r²SCAN+U single point with band energies, 3 runs (20 atoms, spin-polarised): from 40 s (12 k-points, bands at 17 k-points) to 1.9 min (72 k-points, bands at 69 k-points) on 16 vCPUs, summing to 3.9 min.", "r²SCAN+U+SOC single point with band energies, 2 runs (20 atoms, 12 k-points): 5.9 min (bands at 17 k-points) and 48 min (with a search for the band edges over many further k-points) on 16 vCPUs (Intel Xeon).", "Together these used 21 vCPU-hours."]}}